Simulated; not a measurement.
{"formula": "Y2O3", "space_group": "Ia-3", "property": "the elastic constants, and the bulk, shear and Young's moduli", "method": {"name": "small strains, starting from the crystal as relaxed in BEEF-vdW", "program": "VASP 6.6.1", "run_in": "BEEF-vdW", "as_run": ["VASP strained the relaxed crystal, in BEEF-vdW."], "in_general": "The cell is strained slightly along each independent direction, its atoms are relaxed, and the elastic constants are read from the stresses, in the ground state's own method and magnetic order. The moduli are Hill's means for a dense polycrystal at 0 K. They say how a perfect crystal gives at first, and nothing of when it yields or breaks. Our DFT code, VASP or ABINIT gives the forces and stresses, and our own scripts fit the constants to them. Outside our DFT code they also relax the atoms, and they correct VASP's stress for its cutoff."}, "notes": ["VASP strained the relaxed crystal, in BEEF-vdW."], "structure": {"cell": {"a": 10.7}, "sites": [["Y", "8a", 0, 0, 0], ["Y", "24d", 0.2823, 0, 0.25], ["O", "48e", 0.0982, 0.141, 0.6298]], "relaxed_in": "BEEF-vdW", "starting_structure": "a measured one from the Crystallography Open Database"}, "values": {"bulk_modulus_in_GPa": 134, "shear_modulus_in_GPa": 61, "Young's_modulus_in_GPa": 158}, "notes_on_the_results": {"notes": ["Elastic constants in GPa (atoms relaxed under strains of about 1%): C₁₁ = 203, C₁₂ = 99.2, C₄₄ = 67.3.", "A polycrystal, by Hill's mean: bulk modulus 134 GPa, shear modulus 60.7 GPa, Young's modulus 158 GPa, Poisson's ratio 0.30."]}, "run_times": {"this_calculation": ["The learned potential PET-OMat, finite-difference Hessian to precondition DFT's relaxation, 3 runs (40 atoms): 8 to 16 s each on 4 vCPUs (Intel Xeon), summing to 39 s.", "VASP, BEEF-vdW relaxation in a fixed cell for the elastic constants, 3 runs (40 atoms, 32 k-points): from 6.2 min (2 steps) to 61 min (6 steps) on 32 vCPUs, summing to 1.7 h.", "Together these used 55 vCPU-hours."]}}